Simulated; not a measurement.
{"formula": "PbMgF6", "space_group": "R-3", "property": "large polarons", "method": {"name": "r²SCAN, by Fröhlich's model and Feynman's solution of it, from the band masses, the Born charges and the vibrations at Γ", "program": "dft", "known_error": "In our tests on six simple semiconductors and halides, the electrons' coupling lay within 20% of the value that follows from measurements in five (listed by Devreese, arXiv:cond-mat/0004497) and was half of it in CuCl (whose measured phonon we took from memory), and holes, edges of d or f bands and compounds of Pb, Bi or Po weren't tested."}, "notes": ["Spin–orbit coupling is left out. Where an edge is made of the levels of Pb, other than s levels, it can change that carrier's mass severalfold, and the other values change with the mass.", "Masses are in electron masses, at the polar phonons' energy from each band edge, and α is the Fröhlich coupling. The model leaves out short-range forces, which can trap a carrier whatever its α.", "Here k is in the reciprocal vectors of the cell that is given.", "The remaining notes are on the crystal's structure and ground state.", "The gap of a halide in r²SCAN is typically 25 to 35% too narrow, by our tests."], "caution": "Some of these results are doubtful; see the notes after them.", "structure": {"cell": {"a": 5.185, "c": 14.162}, "sites": [["Pb", "3a", 0, 0, 0], ["Mg", "3b", 0, 0, 0.5], ["F", "18f", 0.0093, 0.3714, 0.2482]], "relaxed_in": "r²SCAN", "starting_structure": "a measured one from the Crystallography Open Database"}, "values": {"electron_frohlich_coupling": 4.28, "electron_polaron_binding_meV": 213, "electron_polaron_mass_m_e": 2.4, "hole_frohlich_coupling": null, "hole_polaron_binding_meV": null, "hole_polaron_mass_m_e": null, "mean_longitudinal_polar_phonon_meV": 47}, "ground_state": {"method": "r²SCAN", "program": "dft", "energy_above_hull_meV_per_atom": 0, "magnetic_order": "none"}, "notes_on_the_results": {"notes": ["ε∞ is 2.30 and ε₀ is 5.88, and 1/ε∞ − 1/ε₀, as a mean over directions, is 0.265. The longitudinal polar modes that screen most lie between 25 and 75 meV. One mean stands for them only roughly.", "Electrons, at Γ: the conductivity mass is 0.84, and α uses ⟨√m⟩² = 0.84. Summed over the polar modes, α is 4.28, and with a mean phonon of 47 meV the length √(ħ/2mω) is 9.8 Å. The polaron is bound by 213 meV, and its mass is 2.4.", "Holes, at a point near k = (0.29, −0.12, 0.1): the conductivity mass is 6.2, and α uses ⟨√m⟩² = 8.9. Summed over the polar modes, α is 13.88, and with a mean phonon of 47 meV the length √(ħ/2mω) is 3.0 Å. The polaron is bound by 1090 meV, and its mass is 7700. With the band's anisotropy, the coupling is taken to add to the polaron's mass as α = 16.55 would in a round band. By direction and band, the masses run from about 3.4 to 18 or more, so one mass stands for them only roughly. The polaron's binding and mass are unsure, since so strongly coupled a carrier may well trap itself and hop, which a large polaron's model doesn't describe. None of these numbers for the holes counts as a value, since in r²SCAN another valley at the zone-boundary point k = (0, 0.5, 1), or a flat stretch of the band, lies within 0.05 eV of their edge, and the model leaves that out.", "The remaining notes are on the crystal's structure and ground state.", "Learned potentials relaxed some other structures of this formula and put them higher, and DFT didn't calculate them, so one may still be lower."]}, "run_times": {"this_property": ["r²SCAN DFPT Γ-point phonons, permittivity and Born charges with their ground state (8 atoms, 98 k-points, further k-points of its own for the field's response): 14 s on 16 vCPUs (AMD EPYC).", "r²SCAN single point with band energies, 5 runs (8 atoms, 98 k-points): from 5 s (bands at 3 k-points) to 11 s (bands at 77 k-points) on 4 vCPUs (AMD EPYC), summing to 34 s.", "r²SCAN single point with band energies (8 atoms, 98 k-points, bands at 393 k-points): 8 s on 16 vCPUs (AMD EPYC).", "Together these used 8.1 vCPU-minutes."]}}